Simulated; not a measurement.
{"formula": "Na2PbI4", "space_group": "Cmmm", "property": "point defect", "of": {"defect": "I vacancy", "site": ["I", "4g", 0.2434, 0, 0]}, "method": {"name": "HSE06 supercell at one k-point, with the atoms held where r²SCAN+rVV10 left them after a search in PBEsol, and corrected for its size", "program": "VASP 6.6.1, with our DFT code for the band gap and the permittivities, and pydefect 0.10.1 for the correction", "known_error": "Seven anion vacancies' levels were 0.5 eV from measured ones on average."}, "notes": ["Charges from +1 to −3 were calculated, in a supercell of 56 atoms whose images lie 12.8 Å apart. There, at one mean-value k-point, away from Γ, VASP relaxed 14 defect structures with PBEsol, and then, with r²SCAN+rVV10, the best at each charge that the defect held. A relaxation stops, often at its first step in the second functional, once it is predicted to gain under 4 meV more in the first or 8 meV in the second, and that gain is counted. One that runs out of steps may have up to 50 meV left. The size correction (after Kumagai and Oba) uses a static permittivity of 6.7 to 13.7 by axis. Of two sites it is on the one that is lowest at a charge of +1, by 0.09 eV in PBEsol. Its other charges were started only there, and on another site its levels may differ.", "A charge more negative than −1 would be unusual for this defect, and isn't counted.", "The remaining notes are on the crystal's structure and ground state.", "Without spin–orbit coupling, the gap in r²SCAN+rVV10 of a halide of Tl or Pb is typically about 10% too narrow.", "With spin–orbit coupling a gap in r²SCAN+rVV10 is usually too narrow, so it needn't be nearer the real one than the gap without."], "caution": "Some of these results are doubtful; see the notes after them.", "structure": {"cell": {"a": 8.981, "b": 12.824, "c": 4.543}, "sites": [["Na", "4e", 0.25, 0.25, 0], ["Pb", "2c", 0.5, 0, 0.5], ["I", "4g", 0.2434, 0, 0], ["I", "4j", 0, 0.2481, 0.5]], "relaxed_in": "r²SCAN+rVV10", "starting_structure": "a calculated one from the Alexandria database"}, "values": {"host_band_gap_eV": 3.57, "stable_charges": [1, 0, -1], "further_charges_may_be_stable": true, "transition_levels": [{"charges": "+1/0", "above_valence_band_eV": 2.3, "below_conduction_band_eV": 1.27}, {"charges": "0/-1", "above_valence_band_eV": 2.53, "below_conduction_band_eV": 1.04}]}, "ground_state": {"method": "r²SCAN+rVV10", "program": "our DFT code", "energy_above_hull_meV_per_atom": 2, "magnetic_order": "none"}, "notes_on_the_results": {"notes": ["VASP then ran HSE06 on five of the defect's structures and on the perfect cell, with the atoms held. Those are the states that were stable in r²SCAN or might become so, and the hybrid hasn't tested any other charge. The valence-band top is the perfect cell's highest level, moved by r²SCAN's step from its k-point to the true top, and the gap of 3.6 eV is HSE06's by our DFT code. These values leave out spin–orbit coupling, which narrows the ground state's gap by 0.64 eV.", "The study in r²SCAN has these doubts. At a charge of −3, but for the move of the conduction-band bottom to HSE06's, electrons are bound hardly more deeply than in the perfect crystal, if at all, and may lie on the host. So that charge isn't counted. Whether a charge more negative than −1 is stable isn't known, since that turns on an energy that this method can't give. The hybrid ran only on its structures, so a level beside a charge of −3 isn't settled here either.", "As the Fermi level rises through the gap, the defect's charge seems to go from +1 to 0, then −1, then −3. (+1/0) lies 2.30 eV above the valence-band top and 1.27 eV below the conduction-band bottom. (0/−1) lies 2.53 eV above the valence-band top and 1.04 eV below the conduction-band bottom. (−1/−3) isn't settled, and came out 3.29 eV above the valence-band top and 0.27 eV below the conduction-band bottom. It takes more than one electron at once (negative U), and there the charge −2 lies 0.16 eV higher.", "Counting from the valence-band top, the study from r²SCAN+rVV10's energies, in the same gap, has (+1/0) at 2.14 eV; (0/−1) at 2.49 eV; (−1/−3) at 3.25 eV. Not all of that study's levels are settled.", "At a charge of +1, its 2 nearest Na (at first 3.21 Å away) move about 0.2 Å outwards, and its 2 nearest Pb (at first 3.24 Å away) move about 0.15 Å outwards. At a charge of 0, with one unpaired electron and 73% of the atoms' spin on two Pb, its 2 nearest Na (at first 3.21 Å away) move about 0.1 Å outwards, and its 2 nearest Pb (at first 3.24 Å away) move about 0.35 Å inwards. At a charge of −1, its 2 nearest Na (at first 3.21 Å away) move by up to 0.1 Å outwards and 0.2 Å inwards, and its 2 nearest Pb (at first 3.24 Å away) move about 0.5 Å inwards. At a charge of −3, its 2 nearest Na (at first 3.21 Å away) move about 0.15 Å outwards, and its 2 nearest Pb (at first 3.24 Å away) move about 0.5 Å inwards.", "That near the conduction-band bottom, and at so high a charge, (−1/−3) may not lie in the gap at all, given the error of the correction for the cell's size. At a charge of −3 the defect has more electrons than its kind usually holds. The extra electrons may be trapped on the host's atoms beside it, and no run shows whether they would be lower if trapped far away.", "The charge 0 is stable by only 0.11 eV, which is within this method's error, so it may not be stable at all. In such a compound of Pb, HSE06's gap may be too wide as well as too narrow, and the levels' depths err with it."]}, "run_times": {"this_property": ["Our DFT code, r²SCAN single point, 2 runs (7 atoms): 7 s (32 k-points) and 9 s (144 k-points) on 4 vCPUs (Intel Xeon).", "Our DFT code, r²SCAN single point with band energies, 3 runs (7 atoms): from 6 s (105 k-points, bands at 4 k-points) to 9 s (32 k-points, bands at 64 k-points) on 4 vCPUs, summing to 22 s.", "Our DFT code, HSE06 single point with band energies (7 atoms, 36 k-points, bands at 5 k-points): 66 s on 16 vCPUs (Intel Xeon).", "Our DFT code, r²SCAN DFPT Γ-point phonons, permittivity and Born charges with their ground state (7 atoms, 32 k-points, 150-point k-mesh for the density and further k-points of its own for the field's response): 26 s on 16 vCPUs (Intel Xeon).", "pydefect, finite-size charge corrections, 19 runs: 2 to 4 s each on 4 vCPUs, summing to 47 s.", "Its runs, timed or not, include those on the perfect crystal, and the semilocal search for the defect's structures."]}}